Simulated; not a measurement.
{"formula": "YRuGeH", "space_group": "P4/nmm", "property": "band gap", "method": {"name": "HSE06, without phonons or spin–orbit coupling", "program": "dft", "known_error": "In our tests HSE06 closed several narrow gaps, of up to 0.3 eV, and an optical one of 0.75 eV. A zero can also be false where the real crystal has a lower symmetry."}, "values": {"band_gap_eV": 0.0}, "structure": {"origin_choice": 2, "cell": {"a": 4.09, "c": 7.253}, "sites": [["Y", "2c", 0.25, 0.25, 0.3408], ["Ru", "2a", 0.75, 0.25, 0], ["Ge", "2c", 0.25, 0.25, 0.8165], ["H", "2b", 0.75, 0.25, 0.5]], "relaxed_in": "r²SCAN", "starting_structure": "a calculated one from the Alexandria database"}, "ground_state": {"method": "r²SCAN", "program": "dft", "energy_above_hull_meV_per_atom": 10, "band_gap_eV": 0.0, "magnetic_order": "none"}, "run_times": {"this_property": ["HSE06 single point with band energies (8 atoms, 128 k-points, bands at 10 k-points): 18 s on 16 vCPUs (Intel Xeon).", "HSE06 single point (8 atoms, 128 k-points): 24 s on 16 vCPUs (Intel Xeon).", "Together these used 11 vCPU-minutes."]}}